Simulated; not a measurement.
{"formula": "CrRuIrAl", "space_group": "F-43m", "property": "Mössbauer parameters", "of": {"nucleus": "193Ir"}, "method": {"name": "r²SCAN", "program": "dft", "known_error": "These runs use the DFT code's usual PAW data, as the ground state did."}, "notes": ["The hyperfine field rests on the calculated magnetic order, leaves out its orbital and dipolar parts, which can be as large, and isn't given as a value. It has hardly been tested at this nucleus, and may be several times off.", "Spin–orbit coupling is left out, which can move the gradients at and beside Ir. In our tests it moved some heavy elements' by next to nothing, and Bi's in Bi₂Se₃ by over half.", "The gradients are those of the magnetic state, whose order, uneven filling of the orbitals or slight distortion can give a site a gradient or an asymmetry that the structure's symmetry forbids.", "The line was fitted to shifts from −2.26 to +0.26 mm/s, so one outside that range may be further off.", "The remaining notes are on the crystal's structure and ground state.", "In an intermetallic compound, boride, carbide or silicide of a transition metal, the gap in r²SCAN can be too wide as well as too narrow.", "r²SCAN can choose the wrong magnetic order, or give one to a crystal that really has none."], "structure": {"cell": {"a": 5.977}, "sites": [["Cr", "4a", 0, 0, 0], ["Ru", "4c", 0.25, 0.25, 0.25], ["Ir", "4d", 0.75, 0.75, 0.75], ["Al", "4b", 0.5, 0.5, 0.5]], "relaxed_in": "r²SCAN", "starting_structure": "a calculated one from the Alexandria database"}, "values": {"sites": {"Ir": {"isomer_shift_mm_per_s": 0.37, "quadrupole_splitting_mm_per_s": -0.13, "Vzz_1e21_V_per_m2": -0.79, "asymmetry": 0.69, "Vzz_axis": "along ⟨100⟩", "contact_hyperfine_field_T": null}}}, "ground_state": {"method": "r²SCAN", "program": "dft", "energy_above_hull_meV_per_atom": 0, "magnetic_order": "antiferromagnetic"}, "notes_on_the_results": {"notes": ["The parameters are for atoms at rest. Velocities are for the γ ray of 73 keV. The splitting has the sign of eQVzz, for the ground level's tabulated quadrupole moment Q of +751 mb (Stone, IAEA, INDC(NDS)-0833, 2021).", "At Ir the calculation gives a contact hyperfine field of zero.", "By Löwdin's projections in the DFT code, Ir's d orbitals hold 8.03 electrons, and dxy + dx²−y² − (dxz + dyz)/2 − dz² is 0.00, with z along the axis of Vzz. These counts move charge from anions to cations, so they compare only between sites with like neighbours, and to about 0.03 electron. A positive imbalance makes Vzz more positive, but uneven p orbitals, which aren't counted, often outweigh it.", "The isomer shift is against Ir metal, from the density at the nucleus by a straight line that is fitted to the measured shifts of 7 sites. So few sites make the known error itself unsure, and five of them are complex ions, which we calculated in salts of our own choice.", "The structure's symmetry would allow no gradient at Ir, but the magnetic order, or a distortion too slight to be shown, breaks that symmetry."]}, "run_times": {"this_property": ["r²SCAN single point with electric field gradients (16 atoms, 256 k-points, spin-polarised): 85 s on 4 vCPUs (Intel Xeon).", "r²SCAN single point (16 atoms, 256 k-points, spin-polarised): 41 s on 16 vCPUs (AMD EPYC).", "Together these used 17 vCPU-minutes."]}}